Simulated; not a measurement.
{"formula": "Ba2TcF8", "space_group": "C2/m", "property": "effective masses", "method": {"name": "r²SCAN without spin–orbit coupling or phonons, as the bare bands' conductivity masses, averaged over each edge's carriers at 300 K", "program": "The DFT code and BoltzTraP2 26.3.1"}, "notes": ["A carrier's mass is the harmonic mean over directions.", "The distance to the next band is the least at one k-point, among the states within 0.1 eV of the edge.", "A density-of-states mass is that of one band with both spins which would hold as many carriers.", "The moments are held in their order, which a real crystal may have lost at 300 K. Another order, even of nearly the same energy, can halve or double a heavy mass.", "Values are capped at 50 mₑ. A heavier mass is only rough, and the interpolation's noise can make it far too light.", "Coordinates of k are in the reciprocal axes of the conventional cell.", "The remaining notes are on the crystal's structure and ground state.", "r²SCAN can choose the wrong magnetic order, or give one to a crystal that really has none."], "caution": "Some of these results are doubtful; see the notes after them.", "structure": {"cell": {"a": 10.686, "b": 8.011, "c": 4.938, "beta": 109.44}, "sites": [["Ba", "4i", 0.3354, 0, 0.6398], ["Tc", "2a", 0, 0, 0], ["F", "4i", 0.1118, 0, 0.7657], ["F", "4i", 0.4108, 0, 0.1925], ["F", "8j", 0.1179, 0.1689, 0.2412]], "relaxed_in": "r²SCAN", "starting_structure": "a calculated one from the Alexandria database"}, "values": {"electron_mass_mₑ": "over 50", "electron_masses_by_direction_mₑ": {"at 29° from [101]": "over 50", "along b": "over 50", "at 13° from [10−1]": "over 50"}, "electron_density_of_states_mass_mₑ": 24, "effective_density_of_conduction_states_at_300_K_per_cm3": 2.9e+21, "conduction_bottom_at": "zone-boundary point k = (1, 0, 0)", "distance_to_the_next_conduction_band_of_its_spin_eV": 0.12, "distance_to_the_conduction_bottom_of_the_other_spin_eV": 1.14, "hole_mass_mₑ": 30, "hole_masses_by_direction_mₑ": {"at 4° from c": 12, "at 4° from the normal to the bc plane": "over 50", "along b": "over 50"}, "hole_density_of_states_mass_mₑ": 16, "effective_density_of_valence_states_at_300_K_per_cm3": 1.6e+21, "valence_top_at": "zone-boundary point k = (1, 0, 0)", "distance_to_the_next_valence_band_of_its_spin_eV": 0.0, "distance_to_the_valence_top_of_the_other_spin_eV": 1.63}, "ground_state": {"method": "r²SCAN", "program": "dft", "energy_above_hull_meV_per_atom": 44, "magnetic_order": "ferromagnetic", "kind_of_order_is_decided_in_this_method": false}, "notes_on_the_results": {"notes": ["Electrons, whose edge lies at the zone-boundary point k = (1, 0, 0): 160 mₑ at 29° from [101], 310 along b and 1100 at 13° from [10−1], with a harmonic mean of 290. Their density-of-states mass, that of one band with both spins which would hold as many carriers as all their valleys do, is 23.8 mₑ. At the edge's own wavevector, the next band of its spin lies 0.27 eV higher. Among the states within 0.1 eV of the edge, that vertical distance falls to about 0.12 eV. The other spin's edge lies about 1.14 eV higher.", "Holes, whose edge lies at the zone-boundary point k = (1, 0, 0): 12.3 mₑ at 4° from c, 88 at 4° from the normal to the bc plane and 160 along b, with a harmonic mean of 30.4. Their density-of-states mass, that of one band with both spins which would hold as many carriers as all their valleys do, is 15.6 mₑ. At the edge's own wavevector, the next band of its spin lies 0.09 eV lower. Among the states within 0.1 eV of the edge, that vertical distance falls to zero. The other spin's edge lies about 1.63 eV lower.", "The remaining notes are on the crystal's structure and ground state.", "The magnetic order is undecided, since the lowest states are too close to rank with confidence.", "Without a U, the gap in r²SCAN of a compound with moments on an open d shell can be several times too narrow."], "on_the_method": {"known_error": "We have no test on magnets or on bands as narrow as its electrons' and holes', whose masses depend strongly on the functional, and whose real carriers often hop as small polarons."}}, "run_times": {"this_property": ["r²SCAN single point with band energies, 4 runs (11 atoms, 256 k-points, spin-polarised): from 19 s to 46 s (both of those: bands at 320 k-points) on 16 vCPUs, summing to 2.1 min.", "BoltzTraP2, band interpolation and Boltzmann transport (11 atoms, 6 bands, 314 irreducible k-points): 7 s on 4 vCPUs (AMD EPYC).", "Together these used 35 vCPU-minutes."]}}